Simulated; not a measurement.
{"formula": "Rb2K2RuO4", "space_group": "C2/m", "property": "Bader charges", "method": {"name": "r²SCAN, with Bader's analysis of the density", "program": "our DFT code", "known_error": "In our tests on over 100 crystals, our DFT code's and VASP's mean charges of an element differed by 0.01 e in the median, and by about 0.3 e at most, in perchlorates, where our DFT code's match a calculation with all the electrons."}, "notes": ["A Bader charge is not an oxidation state: in a salt it's usually smaller, and in an alloy it also counts how the atoms share the space.", "Our own script averages the atoms' charges, and gives any maximum of the density on a bond between two like atoms of a non-metal or metalloid to those atoms.", "The remaining notes are on the crystal's structure and ground state.", "r²SCAN can choose the wrong magnetic order, or give one to a crystal that really has none."], "caution": "The crystal's structure or ground state is in some doubt; see the notes after the results.", "values": {"mean_charges_e": {"Rb": 0.82, "K": 0.82, "Ru": 1.42, "O": -1.18}, "mean_basin_volumes_Å3": {"Rb": 25.9, "K": 19.6, "Ru": 17.4, "O": 17.1}}, "structure": {"cell": {"a": 9.158, "b": 6.342, "c": 6.399, "beta": 103.88}, "sites": [["Rb", "4i", 0.1897, 0, 0.5837], ["K", "4i", 0.3721, 0, 0.121], ["Ru", "2a", 0, 0, 0], ["O", "8j", 0.0977, 0.2107, 0.1933]], "relaxed_in": "r²SCAN", "starting_structure": "a calculated one, made by putting other elements into a structure from the Materials Project or the Crystallography Open Database and relaxing it with the learned potential PET-OMat"}, "ground_state": {"method": "r²SCAN", "program": "our DFT code", "energy_above_hull_meV_per_atom": 11, "magnetic_order": "antiferromagnetic", "kind_of_order_is_decided_in_this_method": false}, "notes_on_the_results": {"notes": ["The basins leave out 2% of the cell, where the density is under 0.001 electrons per bohr³.", "The remaining notes are on the crystal's structure and ground state.", "The magnetic order is undecided, since the lowest states are too close to rank with confidence.", "The gap depends on the order: in r²SCAN and on the same k-points, another state, with a net moment of 2.0 μB per formula unit, has a gap that is 0.13 eV narrower.", "Without a U, the gap in r²SCAN of a compound with moments on an open d shell can be several times too narrow.", "The ground state leaves out spin–orbit coupling, which is strong on Ru, and can change or remove the moments, and with them the order and any gap."]}, "run_times": {"this_property": ["Our DFT code, r²SCAN single point with Bader charges (18 atoms, 96 k-points, spin-polarised): 57 s on 16 vCPUs (Intel Xeon)."]}}